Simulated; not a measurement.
{"formula": "Sc6MnCu5", "space_group": "Immm", "property": "magnetic moments under pressure", "method": {"name": "r²SCAN, from cells of slightly less and more volume with the shape and atoms relaxed, at 0 K", "program": "dft", "known_error": "In our tests of r²SCAN on three strongly magnetic metals, the net moment's fall with pressure was within 12% of the measured one in two of them, but three times too small in YFe₂, and in 29 crystals whose d ln m/d ln V was 1 or more, another meta-GGA found no magnetic order in half, and typically differed by a factor of two in the rest."}, "notes": ["The remaining notes are on the crystal's structure and ground state.", "r²SCAN can give a metal moments that are too large, or that the real one lacks, and can choose the wrong order."], "values": {"log_moment_slope_with_log_volume": 0.55, "hydrostatic_bulk_modulus_GPa": 88.5}, "structure": {"cell": {"a": 4.596, "b": 6.515, "c": 13.94}, "sites": [["Sc", "4g", 0, 0.2608, 0], ["Sc", "8l", 0, 0.2468, 0.3285], ["Mn", "2b", 0, 0.5, 0.5], ["Cu", "2c", 0.5, 0.5, 0], ["Cu", "4i", 0, 0, 0.1527], ["Cu", "4j", 0.5, 0, 0.3367]], "relaxed_in": "r²SCAN", "starting_structure": "a calculated one from the Alexandria database"}, "ground_state": {"method": "r²SCAN", "program": "dft", "energy_above_hull_meV_per_atom": 37, "magnetic_order": "antiferromagnetic"}, "notes_on_the_results": {"notes": ["With 2% less and more volume (steps of 0.02 in ln V), and the shape and atoms relaxed, in the same magnetic order, the pressure changes by +1.84 and −1.70 GPa, which is a bulk modulus of 88.5 GPa. Each 1% of volume changes a by 0.33%, b by 0.35% and c by 0.32%.", "The integral of the spin density's size, which is 0.45 μB per atom, changes by −1.14% when squeezed and by +1.07% when stretched, so d ln m/d ln V is 0.55."]}, "run_times": {"this_property": ["r²SCAN relaxation in a fixed cell, 6 runs (24 atoms, 216 k-points, spin-polarised): from 34 s (2 steps) to 2.8 min (4 steps) on 16 vCPUs, summing to 10 min."]}}